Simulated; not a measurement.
{"formula": "Zn5Se4S", "space_group": "P3m1", "property": "lattice thermal conductivity", "of": {"temperature_K": 300}, "method": {"name": "the phonons' Boltzmann equation with three-phonon, four-phonon and isotope scattering, and wave-like tunnelling between branches, on forces from r²SCAN", "program": "The DFT code, phono3py 4.13 and FourPhonon 1.3, with our own scripts for the force constants", "known_error": "In our test of r²SCAN near 300 K on 44 crystals that are bonded in three dimensions, it lay typically 13% above single crystals' measured values and 50% above polycrystals', and one in ten was off by a factor of 2."}, "notes": ["Se and S are ordered here on sites with like surroundings, over which a real sample may mix them at random. The conductivity is the ordered model's. Scattering by disorder is left out, so the disordered alloy's may be several times lower, above all where it mixes unlike masses.", "The conductivity is a mean over directions, for the perfect lattice as it is at 0 K, whether or not that survives to this temperature.", "The force constants were fitted to the forces in 70 randomly displaced supercells, with Born charges found by perturbation theory with r²SCAN.", "The strongest bonds set the cubic forces' share, which says little of a loosely held atom.", "The carriers' medians are weighted by the heat that each mode carries, and that of the free path needn't be the product of the other two. These medians follow whichever modes still carry the heat, so more scattering can raise them.", "Branches are counted from the lowest at each wavevector.", "The phonons' mesh has 363 wavevectors, and a listed mode's share of the heat is that of all its equivalent wavevectors together. The modes nearest Γ also stand for the longer waves that the mesh misses, so their shares, and those of the lowest frequencies, depend on the mesh.", "Tunnelling between branches is in the conductivity, and is left out of the shares of the heat and of the medians.", "This cell is nearly made up of copies of a smaller one, whose branches it folds together, so tunnelling's share isn't settled. In our test, on structures that a learned potential relaxed and with its forces, practically pure MgO, Si and AlN in cells of 16 to 64 atoms got 11 to 25% less conductivity than in their own cells, and up to 22% of it counted as tunnelling, against under 1%.", "An element's sites are numbered in the order in which the structure lists them.", "Wavevectors q are in the reciprocal axes of the conventional cell.", "The remaining notes are on the crystal's structure and ground state.", "The gap in r²SCAN is typically 20 to 30% too narrow, by our tests."], "caution": "Some of these results are doubtful; see the notes after them.", "values": {"conductivity_W_per_m_K": 13, "conductivity_by_axis_W_per_m_K": {"a": 14, "b": 14, "c": 11}, "isotopically_pure_conductivity_W_per_m_K": 14, "conductivity_in_100_nm_grains_W_per_m_K": 5.6, "conductivity_by_axis_within_one_100_nm_grain_W_per_m_K": {"a": 6.6, "b": 6.6, "c": 3.6}, "frequency_below_which_heat_is_carried_in_100_nm_grains_cm-1": {"50%": 63, "90%": 117}, "percent_of_heat_by_the_lowest_three_branches_in_100_nm_grains": 20, "lattice_thermal_diffusivity_mm2_per_s": 7.5, "isochoric_heat_capacity_MJ_per_m3_K": 1.76, "heat_carriers": {"median_free_path_nm": 180, "median_speed_km_per_s": 2.2, "median_lifetime_ps": 70, "percent_of_heat_capacity_that_carries_half_the_heat": 0.69}, "frequency_below_which_heat_is_carried_cm-1": {"50%": 43, "90%": 91}, "percent_of_heat_by_frequency_cm-1": {"0 to 20": 12, "20 to 40": 31, "40 to 60": 29, "60 to 80": 14, "80 to 100": 6, "100 to 120": 4, "over 120": 4}, "percent_of_heat_by_branch": {"1": 15, "2": 14, "3": 6, "4": 7, "5": 7, "6": 3, "7 to 60": 47}, "modes_that_carry_the_most_heat": [{"branch": 7, "at": "q = (1/11, 0, 0)", "equivalent_wavevectors": 6, "frequency_cm-1": 41, "speed_km_per_s": 4.4, "lifetime_ps": 92, "percent_of_heat": 4.9}, {"branch": 1, "at": "q = (1/11, 0, 1/3)", "equivalent_wavevectors": 6, "frequency_cm-1": 22, "speed_km_per_s": 2.2, "lifetime_ps": 280, "percent_of_heat": 3.5}, {"branch": 2, "at": "q = (0, 1/11, 1/3)", "equivalent_wavevectors": 6, "frequency_cm-1": 22, "speed_km_per_s": 2.3, "lifetime_ps": 270, "percent_of_heat": 3.3}, {"branch": 5, "at": "q = (0, 0, 1/3)", "equivalent_wavevectors": 2, "frequency_cm-1": 17, "speed_km_per_s": 5.1, "lifetime_ps": 480, "percent_of_heat": 3.2}, {"branch": 1, "at": "q = (1/11, 0, 0)", "equivalent_wavevectors": 6, "frequency_cm-1": 20, "speed_km_per_s": 2.2, "lifetime_ps": 240, "percent_of_heat": 3.2}, {"branch": 8, "at": "q = (0, 1/11, 1/3)", "equivalent_wavevectors": 6, "frequency_cm-1": 44, "speed_km_per_s": 4.0, "lifetime_ps": 76, "percent_of_heat": 3.0}, {"branch": 2, "at": "q = (1/11, 0, 0)", "equivalent_wavevectors": 6, "frequency_cm-1": 20, "speed_km_per_s": 2.1, "lifetime_ps": 230, "percent_of_heat": 2.9}, {"branch": 8, "at": "q = (1/11, 0, 1/3)", "equivalent_wavevectors": 6, "frequency_cm-1": 44, "speed_km_per_s": 4.2, "lifetime_ps": 69, "percent_of_heat": 2.9}], "heat_capacity_weighted_anharmonic_linewidth_percent_of_frequency": 1.3, "cubic_forces_at_classical_thermal_displacements_percent_of_harmonic": 22, "four_phonon_percent_of_heat_carrying_phonons_scattering": 13, "tunnelling_percent_of_conductivity": null}, "structure": {"cell": {"a": 3.962, "c": 32.532}, "sites": [["Zn", "1a", 0, 0, 0], ["Zn", "1a", 0, 0, 0.1954], ["Zn", "1a", 0, 0, 0.3905], ["Zn", "1a", 0, 0, 0.5936], ["Zn", "1a", 0, 0, 0.7967], ["Zn", "1b", "1/3", "2/3", 0.0934], ["Zn", "1b", "1/3", "2/3", 0.2888], ["Zn", "1b", "1/3", "2/3", 0.4921], ["Zn", "1b", "1/3", "2/3", 0.6952], ["Zn", "1b", "1/3", "2/3", 0.8982], ["Se", "1a", 0, 0, 0.1197], ["Se", "1a", 0, 0, 0.3151], ["Se", "1a", 0, 0, 0.5182], ["Se", "1a", 0, 0, 0.7213], ["Se", "1a", 0, 0, 0.9243], ["Se", "1b", "1/3", "2/3", 0.4166], ["Se", "1b", "1/3", "2/3", 0.6197], ["Se", "1b", "1/3", "2/3", 0.8228], ["S", "1b", "1/3", "2/3", 0.0215], ["S", "1b", "1/3", "2/3", 0.2169]], "relaxed_in": "r²SCAN", "starting_structure": "a calculated one from the Alexandria database"}, "ground_state": {"method": "r²SCAN", "program": "dft", "energy_above_hull_meV_per_atom": 12, "magnetic_order": "none"}, "notes_on_the_results": {"notes": ["The conductivity would be 16% higher without four-phonon scattering, and 1% lower in the relaxation-time approximation.", "Our own correction for the longest sound waves, which phono3py's mesh samples poorly, gives 9% of the conductivity.", "The grains' walls are taken to scatter every phonon. The conductivity in grains includes 0.22 W/(m K) of tunnelling, which was calculated again with the walls' scattering added to the modes' widths. The values by axis within one grain include tunnelling.", "By the fitted force constants, the lowest optical mode at Γ is 22 cm⁻¹, moving the atoms mostly perpendicular to c, with 50% of its kinetic energy on Se (11% on Se8 and 11% on Se6) and 48% on Zn; and the lowest mode of the waves that double the cell, at A, is 11 cm⁻¹, moving the atoms mostly perpendicular to c, with 53% of its kinetic energy on Se (11% on Se7 and 10% on Se3) and 46% on Zn. Under 40 cm⁻¹ the fit can be off by tens of cm⁻¹, and can hide a weak instability. A mode can be low because its atoms are heavy, so these shares needn't show which atom is held most loosely.", "In its harmonic spectrum, by frozen waves, a mode at Γ or on the zone's boundary is too soft, beside the calculation's noise, to be sure of its frequency or that it's real."]}, "run_times": {"this_property": ["Drawing of randomly displaced supercells: 2 s on 4 vCPUs (AMD EPYC).", "r²SCAN single point, 74 runs: from 18 s (60 atoms, 9 k-points) to 2.4 min (100 atoms, 12 k-points) on 16 vCPUs, summing to 54 min.", "r²SCAN DFPT permittivity and Born charges with their ground state (20 atoms, 49 k-points, 162-point k-mesh for the density and further k-points of its own for the field's response): 55 s on 16 vCPUs (AMD EPYC).", "phono3py and FourPhonon, phonon Boltzmann transport with three-phonon scattering and randomly sampled four-phonon processes, after a fit of force constants to given forces (20 atoms, 363 three-phonon q-points): 6.8 min on 16 vCPUs (AMD EPYC).", "Together these used 16 vCPU-hours."]}}